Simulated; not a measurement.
{"film": "amorphous Ga–Zn oxide (Ga:Zn = 1:2)", "defect": "one H in an oxygen vacancy", "series": "Single H atoms in oxygen vacancies in amorphous Ga–Zn oxide (Ga:Zn = 1:2), from site to site", "method": "Plane-wave PAW DFT in our DFT code, at the one k-point (¼, ¼, ¼) and at the film's own fixed lattice. r²SCAN found the structures, with the middle of a smooth cutoff at 330 eV in the searches and then at 540 eV. HSE06, DD-PBE0 and HISS are single points at those structures, at 510 eV. DD-PBE0 has 1/ε∞ = 0.302 of exact exchange, by the film's calculated ε∞, and HISS is a double range-separated hybrid. An even number of electrons was relaxed without spin, and then tested for a lower magnetic state in r²SCAN, but in the hybrids only at saddles with a narrow gap. \"HSE06, relaxed\" is no single point, but has each structure converged again in HSE06. At each charge DFT relaxed starting structures about the site, and for a full shell that stayed there a learned potential proposed more. The lowest form at the site was taken, which needn't be the lowest in the cell. Where hops were searched, it then settled, step by step, into any lower minimum that it reaches with its electrons kept, either over less than 0.2 eV or, if that minimum is no hop away, by a way no higher than its lowest hop. Values are for the settled form unless they say otherwise. Only forms with the H on metal were searched, and a hydroxyl beside trapped electrons may lie lower. Further electrons count as the defect's if a metal within 4.2 Å of the H has a good share of them, so their trap may be a new bond beside it. Some starts at −1 moved metals or an O by 1 to 3 Å to make room for one, and how fast such a form arises is unknown. The learned potential followed up only the first round of those starts, and only where that gave a new or lower form. A formation energy has the Fermi level at the conduction edge, counts O from ½O₂ and H from ½H₂ at rest, and has Kumagai and Oba's correction for a charge's images. A level (q/q′) is the Fermi level at which those charges tie. Levels are counted from the same method's conduction edge in the perfect cell, with its atoms at rest, so a negative one is in the gap and a positive one in the band. That edge is at Γ, from a 2×2×2 mesh. Electrons that spread over more than a quarter of the atoms are the band's, and give no value. Atoms' shares and charges, lengths and harmonic wavenumbers are r²SCAN's. A free energy adds the ideal gas and three modes for each atom that comes or goes, and no other change in the film's vibrations or edges. To see whether the glass itself had relaxed, each full shell's form was undone, with any missing O put back in the best of up to 25 holes. A form one hop away wasn't, and may include such a gain. It's the end of one of the lowest few hops, and others may end lower. In, Ga and Zn count as bonded to O within 2.65, 2.35 and 2.5 Å, and to H within 2.45, 2.2 and 2.25. A bond to O is broken or made if it passes that by 0.15 Å on both sides. Coordinates are in Å from the O, the vacant site, the H or the middle of two H.", "film's_making": "The film is modelled by 7 cubic, periodic and stoichiometric cells of 156 atoms, with no surface and no hydrogen of their own. A learned potential cooled each from a melt, at 30 K/ps from 1,900 to 700 K, at no pressure. Most compositions were cooled more slowly, but those like this one then tend to crystallise. 1 more of this film's cells was dropped for beginning to crystallise. r²SCAN relaxed the cells to zero pressure, though a cube keeps a shear stress of about 1 GPa, and aged them: it put a vacancy (neutral, and +2) or a proton at each O, or a hydride beside each metal atom, relaxed, undid that and relaxed again, and kept any form that was over 0.04 eV lower with no O–O or metal–metal bond. A wider search can still find lower ones. A sputtered or ALD film isn't made so, and its structure may differ.", "known_errors": "At 34 sites r²SCAN's search was repeated with twice the effort and another seed. Of their 60 forms, 49 kept their energy within 0.05 eV. Seven came out lower, by up to 0.4 eV (about 30% of r²SCAN's gap), and four higher, by up to 0.75. Forms in five compositions were relaxed again in cells eight times as large, in r²SCAN at the lower cutoff and with no new search. Some bare vacancies then gave their electrons to the band, and fell by 0.4 to 1.5 eV (30% of r²SCAN's gap or more), so the small cell can hold forms that a film wouldn't. They were all three neutral ones whose filled level lay within 0.3 eV of the conduction edge, three of 13 from there to 0.7, and seven of nine at +1 within 0.6, but none of 13 deeper forms. With electrons kept at the defect, 39 levels moved by 0.05 eV (root mean square; 4% of that gap), and 81 formation energies by 0.06, but 20 others, in which more than five atoms move over 0.5 Å, by 0.18 (15%). At the same structures, 16 r²SCAN levels differed in VASP by 0.04 eV, and 40 formation energies by 0.07 (root mean squares; 3 and 5% of the gap). From each method's conduction edge, 29 levels lay on average 0.57 eV higher in r²SCAN than in the RPA with G₀W₀'s edge, and 0.40 higher in HSE06 (19 and 14% of G₀W₀'s gap). DD-PBE0's and HISS's differed from the RPA's by 2 and 5% of it (root mean squares), though their gaps are 17% wider. Those tests were made before starts that rearrange the film were added at −1. With about twice the starts, that form's energy then stayed within 0.05 eV at 11 of 16 sites, fell at two, by up to 0.7 eV (about half of r²SCAN's gap), and rose at three, by up to 0.5. In cells eight times as large, 20 forms with two electrons trapped beside one H were relaxed again too. Five of the nine whose filled level lay over r²SCAN's conduction edge or within 0.3 eV of it gave them to the band, but none of 11 deeper ones. With their electrons kept, their levels moved by 0.05 eV (root mean square; 3% of r²SCAN's gap). ", "lab_check": "We found no measured thermodynamic level or formation energy of this defect in an amorphous film, so those and their trends with composition are unchecked. In crystalline ZnO, r²SCAN makes H on an O site a shallow donor, as is observed. Five of hydrogen's harmonic wavenumbers in crystalline ZnO and In₂O₃ were 5.3% from measured ones in r²SCAN (root mean square, with the stretches' anharmonicity taken out), which just misses our bar of 5%. This defect's two were 8% low and 5% high. HSE06's gap of amorphous InGaZnO₄ is 21% under measured ones, and DD-PBE0's and HISS's are 8 to 9% over.", "cell": {"atoms": "Ga24 Zn48 O84", "side_Å": 12.67, "film's_density_g/cm³": 5.14}, "site": "cell 5, site 138 (GaZn3), an O that was chosen at random, apart from its cell's others", "that_O_in_the_perfect_film": {"its_metals_(and_how_many_O_each_has)": "Ga at 1.90 Å (5 O), Zn at 1.96 Å (4 O), Zn at 2.02 Å (4 O), Zn at 2.12 Å (4 O)", "Bader_charge_e": -1.3, "electron's_potential_energy_over_the_mean_at_O_eV": -0.48, "atoms_within_3.5_Å_xyz": "O 0.00 0.00 0.00; Ga -1.62 0.46 -0.88; Zn 0.09 -1.29 1.47; Zn 1.77 0.27 -0.93; Zn 0.21 1.73 1.21; O -1.55 2.20 0.38; O 0.11 0.50 2.84; O 1.90 2.23 -0.70; O -1.74 -1.09 -2.23; O 1.62 -0.75 -2.52; O -3.19 -0.20 -0.10; O -1.41 -2.01 2.34; O 3.37 -0.38 0.02; O 1.81 -1.79 2.25; O -1.95 1.71 -2.23; Zn -0.14 -1.46 -3.17"}, "cell's_gap_eV": {"r²SCAN": 1.56, "HSE06": 2.77, "DD-PBE0": 3.98, "HISS": 3.66, "HSE06, relaxed": 2.79}, "calculated_static_permittivity_in_the_correction": 10.6, "charges": [{"charge": "+1", "starting_structures": "29", "hydrogen_is": "H on metal", "hydrogen": [{"nearest_O_Å": 2.653, "its_metals": "Ga at 1.67 Å (4 O), Zn at 1.97 Å (3 O)", "Bader_charge_e": -0.47}], "from_the_chosen_site_Å": 0.36, "film's_change": {"furthest_move": "Zn by 0.88 Å", "move_over_0.5_Å": "6 Zn and 2 O", "bonds_broken": "1 Ga–O and 3 Zn–O", "bonds_made": "1 Ga–O and 6 Zn–O"}, "atoms_within_3.5_Å_xyz": "H 0.00 0.00 0.00; Ga -1.51 0.47 -0.54; Zn 1.87 0.29 -0.56; O -1.42 2.10 0.77; Zn 0.27 2.09 1.70; O -1.65 -1.12 -1.86; O 1.68 -0.77 -2.10; Zn 0.24 -1.22 2.59; O 1.91 2.21 -0.26; O -3.08 -0.15 0.31; O -1.85 1.71 -1.88; Zn -0.07 -1.49 -2.83; O 0.55 0.68 3.08; O 3.45 -0.30 0.45", "H's_wavenumbers_cm⁻¹": [1420, 786, 685], "formation_energy_eV": {"r²SCAN": 3.99, "HSE06": 4.17, "DD-PBE0": 4.72, "HISS": 4.81, "HSE06, relaxed": 4.18}, "of_which_the_images'_correction_in_r²SCAN_eV": 0.09, "to_add_for_a_free_energy_eV": {"note": "Those two gases can't be in equilibrium together. In H₂, water sets a far lower potential for O, which wasn't calculated."}}, {"charge": "0", "starting_structures": "10, of which 6 gave electrons to the conduction band", "hydrogen_is": "H on metal", "hydrogen": [{"nearest_O_Å": 2.599, "its_metals": "Ga at 1.68 Å (4 O), Zn at 1.93 Å (3 O)", "Bader_charge_e": -0.47}], "trapped_electrons": {"of_the_highest_filled_level": "Zn with 2 O has 25% (and gains 0.38 e), Zn with 2 O has 22% (and gains 0.33 e)", "closest_of_those_metals": "Zn–Zn at 2.59 Å, against 4.15 in the perfect film"}, "from_the_chosen_site_Å": 0.43, "film's_change": {"furthest_move": "Zn by 1.60 Å", "move_over_0.5_Å": "3 Zn and 1 O", "bonds_broken": "4 Zn–O", "bonds_made": "1 Zn–O"}, "trapped_electrons'_Kohn–Sham_level_eV": {"r²SCAN": -1.01, "HSE06": -1.75, "DD-PBE0": -2.86, "HISS": -2.38, "HSE06, relaxed": -1.64}, "formation_energy_eV": {"r²SCAN": 5.57, "HSE06": 5.6, "DD-PBE0": 5.77, "HISS": 6.16, "HSE06, relaxed": 5.59}}, {"charge": "−1", "starting_structures": "62, of which 17 gave electrons to the conduction band, 9 trapped their charge elsewhere in the film and 2 went to another place or bonding", "hydrogen_is": "H on metal", "hydrogen": [{"nearest_O_Å": 2.731, "its_metals": "Zn at 1.53 Å (2 O)", "Bader_charge_e": -0.36}], "trapped_electrons": {"of_the_highest_filled_level": "Ga with 4 O has 17% (and gains 0.64 e), Zn with 3 O has 13% (and gains 0.36 e), Zn with 3 O has 9% (and gains 0.25 e)", "closest_of_those_metals": "Zn–Zn at 2.63 Å, against 3.02 in the perfect film"}, "from_the_chosen_site_Å": 2.41, "film's_change": {"furthest_move": "Zn by 0.90 Å", "move_over_0.5_Å": "1 Zn", "bonds_broken": "1 Zn–O"}, "atoms_within_3.5_Å_xyz": "H 0.00 0.00 0.00; Zn -0.22 0.21 1.50; O -0.38 -2.57 -0.84; Zn 1.01 2.64 -0.50; O 1.38 0.48 2.64; O 1.17 1.72 -2.18; Zn -0.54 0.92 -2.88; Ga 0.65 -2.02 -2.25; O -1.68 0.27 2.69; O -2.15 1.29 -2.01; O 2.35 -1.43 -1.87; O 2.80 2.01 0.32; Ga -1.87 2.89 -0.58", "H's_wavenumbers_cm⁻¹": [1857, 501, 412], "trapped_electrons'_Kohn–Sham_level_eV": {"r²SCAN": -0.75, "HSE06": -1.47, "DD-PBE0": -2.53, "HISS": -2.01, "HSE06, relaxed": -1.43}, "formation_energy_eV": {"r²SCAN": 4.81, "HSE06": 4.45, "DD-PBE0": 4.08, "HISS": 4.57, "HSE06, relaxed": 4.43}, "of_which_the_images'_correction_in_r²SCAN_eV": 0.13, "to_add_for_a_free_energy_eV": {"for its H, against 0.05 bar of H₂": {"100 °C": 0.28}, "note": "Those two gases can't be in equilibrium together. In H₂, water sets a far lower potential for O, which wasn't calculated."}}], "level_(+1/−1)_from_the_conduction_edge_eV": {"r²SCAN": 0.41, "HSE06": 0.14, "DD-PBE0": -0.32, "HISS": -0.12, "HSE06, relaxed": 0.13}, "stable_charge_at_the_conduction_edge,_before_any_hop": {"r²SCAN": "+1", "HSE06": "+1", "DD-PBE0": "−1", "HISS": "−1", "HSE06, relaxed": "+1"}, "those_methods_agree_on_it": false, "formation_energy_of_this_site's_vacancy_with_no_H,_before_any_settling_elsewhere,_by_charge_eV": {"+2": {"r²SCAN": 4.67, "HSE06": 5.05, "DD-PBE0": 6.14, "HISS": 6.15, "HSE06, relaxed": 5.07}, "0": {"r²SCAN": 4.38, "HSE06": 4.23, "DD-PBE0": 4.37, "HISS": 4.74, "HSE06, relaxed": 4.22}}, "energy_of_filling_it_from_H₂,_for_each_H,_with_electrons_at_the_conduction_edge_eV": {"from charge 0 to +1": {"r²SCAN": -0.4, "HSE06": -0.06, "DD-PBE0": 0.36, "HISS": 0.08, "HSE06, relaxed": -0.05}, "from charge +2 to +1": {"r²SCAN": -0.69, "HSE06": -0.88, "DD-PBE0": -1.42, "HISS": -1.33, "HSE06, relaxed": -0.89}}, "notes": ["At charge −1, a start whose charge was trapped further off, and so doesn't count as this defect's, lay 0.4 eV lower in the search."], "note_on_the_runs": "A run of rough relaxations has up to four, with the time of all and the steps of the longest.", "run_times": ["rough r²SCAN relaxations of a search, in our DFT code, 51 runs (156 atoms): 55 to 1,714 s each on 4 vCPUs (AMD EPYC, Intel Xeon).", "relaxations with a learned potential, and not DFT, 2 runs (156 atoms): 6 s each on one shared H100.", "r²SCAN relaxation and single point, in our DFT code, 4 runs (156 atoms): 117 to 550 s each on 8 vCPUs (AMD EPYC, Intel Xeon).", "single points in HSE06, DD-PBE0, HISS, with the search for lower states, in our DFT code, 4 runs (156 atoms): 38 to 128 s each on one H100.", "HSE06 relaxation and single point, in our DFT code (156 atoms): 732 s on 16 vCPUs (AMD EPYC 9755).", "r²SCAN force constants by finite differences, in our DFT code, 3 runs (156 atoms): 235 to 325 s each on 8 vCPUs (AMD EPYC, Intel Xeon).", "HSE06 relaxation and single point, in our DFT code, 3 runs (156 atoms): 22 to 53 s each on one H100.", "the molecule O₂ in each method, in our DFT code (2 atoms): 43 s on one H200.", "the molecule H₂ in each method, in our DFT code (2 atoms): 42 s on one H200.", "single points in r²SCAN, HSE06, DD-PBE0, HISS, with the search for lower states, in our DFT code (156 atoms): 116 s on one H100.", "single points in HSE06, with the search for lower states, in our DFT code (156 atoms): 42 s on one H100."]}